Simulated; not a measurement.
{"material": "amorphous SiO₂/largely crystalline HfO₂ with an oxide layer of 75% Be and 25% Ta", "family": "dipole layers between amorphous silica and largely crystalline hafnia", "design": {"dopant": "Be", "codopant": "Ta", "share": 25}, "added_cations_1e14_per_cm2": {"Be": 5.44, "Ta": 1.81}, "method": "Learned potentials made this structure. NEP89 quenched the two films, and PET-MAD relaxed them, and then, with every mass set to 25 u, melted the middle of the stack at 5000 K, held it at 3200 K for 4.5 ps, cooled it to 1400 K in 9 ps and then to 100 K, and relaxed it. r²SCAN at 500 eV (PAW, Γ point, dipole correction) then relaxed it for up to 12 steps, towards 0.12 eV/Å. Atoms tagged 0 stayed where the potentials put them, and those tagged 2 moved as one body. The undoped stacks' and crystalline oxides' values were calculated beforehand in the DFT code, with the same PAW files. A threshold shift is the vacuum step of a blank, which is the same stack with a layer of HfO₂, less this stack's.", "check_against_measurements": "This method missed its check: for six elements, differences between mean shifts were 0.32 V off, where 0.25 was allowed and predicting no change gives 0.44. That supports a large change's direction, and not its size. The other quantities are unchecked. No measured shift was compared for Be.", "limits": "There is no silicon channel, gate metal or fixed charge, and the layer was put at the interface by hand. The potentials have no explicit long-range electrostatics. PET-MAD's energies favour large dipoles more than r²SCAN's do, so it probably exaggerates differences between layers. The slab's free faces can set its gap. The melt's height is fixed by an assumed volume for each oxide, which the added thickness mostly repeats.", "note": "This is one small glass. Its step scatters from glass to glass by 0.6 to 1.2 V, depending on the layer, so only the mean of many is a prediction. A state's shares are as the DFT code divides it among the atoms, and another division would give other shares.", "zero_of_the_shifts": "The blank only adds HfO₂ to HfO₂, which should shift nothing, yet its vacuum step lies 0.26 ± 0.05 V from that of the stack with no layer, for an unknown cause. So the zero of these shifts is unsure by about that much, and those from the blank were mostly more negative than the measured ones.", "threshold_shift_of_all_cells_V": {"mean": 0.172, "standard_error": 0.075, "cells": 128, "mean_from_the_stack_with_no_layer": 0.437}, "r2SCAN": {"vacuum_step_hafnia_less_silica_eV": -1.918, "slab_gap_eV": 3.64, "highest_filled_state_shares": {"O": 0.95, "Si": 0.04, "Hf": 0.0, "Ta": 0.0, "Be": 0.02}, "lowest_empty_state_shares": {"O": 0.36, "Si": 0.0, "Hf": 0.22, "Ta": 0.4, "Be": 0.01}, "threshold_shift_V": 0.642, "largest_force_left_eV_per_angstrom": 0.106, "dopants": {"Be": {"effective_coordination_number": 3.19, "oxygen_bond_angstrom": 1.571, "share_of_its_oxygens_on_Si": 0.4, "share_of_its_oxygens_on_Hf": 0.6}, "Ta": {"effective_coordination_number": 4.44, "oxygen_bond_angstrom": 1.906, "share_of_its_oxygens_on_Si": 0.1, "share_of_its_oxygens_on_Hf": 0.7}}, "Si_O_Si_bridges": 44, "oxygens_on_one_Si": 8, "O_O_bonds": 0}, "structure_from_the_learned_potentials": {"cell_angstrom": [10.5, 10.5, 28.0], "elements": "O O O O O O Si O Si Si Si O O O O O Si Si Si O O O O O O Si Si Si O O O Si O O O O Si O O O O Si O O O O Si Si O O Si Si O O Si O O O O O Si Si Si Si O O O Si O O O Si O O Hf O O Hf Hf Hf O O O Hf O O O O Hf O O O Hf O O Hf O O O O Hf O Hf O O Hf O O O O O O Hf Hf Hf O Hf Hf O O O Hf Hf O Hf O O O Hf O Hf O O O O O O O O Hf Hf O O Hf Ta O O O O O Ta O O Be O O O Be Be O Be Be Be", "tags": "0100011001001011101011011001110111101000011011110111000011000001101010102222111211211221221221212221112212222111221111111222111212112121212222111111111111111111111", "positions_angstrom": [[2.609, 7.785, 8.189], [7.306, 4.967, 10.965], [5.663, 5.964, 8.406], [4.306, 8.141, 6.241], [8.296, 1.01, 6.077], [6.538, 7.453, 11.74], [9.362, 10.428, 12.355], [8.242, 5.737, 7.401], [5.286, 4.387, 8.34], [10.299, 6.131, 12.823], [10.488, 8.053, 6.355], [6.395, 3.799, 7.33], [1.37, 4.722, 9.863], [2.153, 3.563, 5.621], [5.228, 3.747, 9.793], [1.383, 9.971, 9.068], [1.99, 4.768, 11.345], [8.825, 5.439, 5.914], [1.301, 8.362, 8.925], [3.838, 4.085, 7.678], [4.981, 1.186, 10.132], [2.839, 6.159, 11.598], [0.274, 1.742, 5.91], [7.311, 2.414, 10.684], [5.525, 9.666, 12.601], [6.728, 1.001, 6.408], [0.624, 3.317, 6.155], [4.212, 9.202, 13.429], [7.898, 7.052, 9.583], [10.036, 0.1, 10.859], [6.477, 1.127, 8.035], [5.776, 0.182, 9.176], [0.683, 4.881, 12.372], [6.672, 9.745, 10.174], [2.829, 3.482, 11.601], [6.797, 8.0, 7.425], [0.417, 3.537, 9.305], [1.538, 8.068, 5.837], [9.853, 0.628, 8.105], [2.889, 5.972, 6.165], [6.051, 10.086, 5.984], [2.121, 7.594, 11.78], [0.899, 2.031, 9.684], [4.785, 4.361, 5.261], [5.256, 2.655, 12.282], [9.078, 6.597, 11.938], [5.68, 2.524, 10.758], [0.25, 0.567, 9.47], [9.567, 6.902, 5.617], [9.468, 3.74, 10.033], [6.718, 9.101, 11.659], [7.696, 6.503, 11.081], [9.976, 4.324, 5.585], [4.895, 9.647, 8.305], [7.15, 6.618, 8.218], [6.222, 2.207, 5.424], [0.948, 7.371, 12.933], [1.251, 7.86, 10.461], [7.487, 4.775, 5.152], [0.604, 3.731, 7.709], [3.409, 4.463, 6.144], [5.507, 8.925, 6.987], [6.265, 3.812, 5.71], [8.269, 3.646, 11.154], [3.071, 8.754, 12.344], [0.049, 7.833, 8.006], [10.393, 9.859, 13.513], [2.859, 7.511, 6.605], [8.638, 3.711, 12.722], [9.984, 9.557, 6.006], [8.203, 9.294, 12.223], [9.77, 0.587, 6.498], [8.88, 3.692, 20.834], [1.887, 8.943, 20.841], [7.131, 10.357, 21.32], [3.631, 1.297, 22.848], [6.961, 4.854, 19.306], [1.84, 0.786, 18.615], [2.011, 4.166, 18.312], [5.382, 2.444, 22.422], [0.148, 10.36, 19.188], [2.332, 6.134, 14.82], [3.636, 8.988, 22.8], [2.713, 1.718, 15.401], [7.162, 6.719, 14.686], [1.884, 6.222, 21.032], [7.133, 6.548, 22.844], [1.437, 8.305, 15.562], [7.132, 5.107, 21.318], [1.883, 3.694, 20.837], [8.691, 1.208, 12.943], [5.385, 3.69, 20.835], [3.632, 10.356, 21.323], [6.009, 1.217, 18.519], [8.882, 8.941, 20.838], [3.202, 7.533, 16.48], [0.134, 6.548, 22.846], [5.381, 0.97, 21.034], [7.133, 1.298, 22.844], [6.223, 10.301, 16.411], [9.756, 2.428, 16.376], [9.523, 4.639, 16.531], [8.881, 2.445, 22.419], [3.634, 3.739, 22.794], [0.69, 2.569, 17.953], [1.885, 7.692, 22.424], [1.883, 0.971, 21.033], [0.132, 1.299, 22.846], [3.634, 6.546, 22.844], [3.603, 10.355, 19.178], [4.416, 5.81, 16.374], [3.914, 4.825, 19.079], [0.132, 10.358, 21.322], [3.633, 5.107, 21.318], [8.75, 4.502, 18.442], [0.623, 1.625, 15.058], [4.987, 2.793, 19.05], [0.226, 9.979, 15.425], [3.087, 2.414, 18.788], [8.289, 2.674, 17.845], [5.677, 3.605, 17.368], [5.383, 7.694, 22.42], [1.883, 2.444, 22.422], [0.132, 8.989, 22.797], [5.347, 9.588, 18.308], [1.987, 6.338, 17.724], [3.989, 9.324, 16.723], [8.882, 0.968, 21.032], [9.153, 9.252, 18.349], [5.381, 8.942, 20.835], [6.586, 1.799, 16.627], [9.475, 0.325, 16.788], [5.383, 6.219, 21.029], [0.208, 5.075, 19.08], [7.13, 8.99, 22.794], [10.027, 7.538, 18.497], [7.133, 3.741, 22.796], [4.893, 7.56, 18.189], [0.13, 3.74, 22.793], [0.132, 5.108, 21.319], [8.883, 7.694, 22.423], [8.883, 6.22, 21.032], [1.855, 0.278, 16.713], [5.57, 5.726, 18.066], [3.589, 4.798, 14.923], [4.554, 1.545, 16.127], [7.282, 9.468, 18.926], [4.971, 5.369, 13.876], [3.312, 3.091, 14.032], [8.03, 2.385, 15.216], [8.599, 6.557, 15.777], [7.567, 6.051, 17.325], [9.133, 8.311, 16.163], [1.116, 7.13, 14.562], [3.719, 10.451, 14.378], [10.083, 6.259, 14.454], [2.627, 3.646, 16.387], [4.714, 10.413, 15.801], [0.631, 6.557, 18.463], [4.592, 7.93, 14.408], [8.382, 2.488, 13.606], [5.66, 6.75, 14.139], [3.857, 3.018, 12.547]]}, "structure_after_r2SCAN": {"cell_angstrom": [10.5, 10.5, 28.0], "elements": "O O O O O O Si O Si Si Si O O O O O Si Si Si O O O O O O Si Si Si O O O Si O O O O Si O O O O Si O O O O Si Si O O Si Si O O Si O O O O O Si Si Si Si O O O Si O O O Si O O Hf O O Hf Hf Hf O O O Hf O O O O Hf O O O Hf O O Hf O O O O Hf O Hf O O Hf O O O O O O Hf Hf Hf O Hf Hf O O O Hf Hf O Hf O O O Hf O Hf O O O O O O O O Hf Hf O O Hf Ta O O O O O Ta O O Be O O O Be Be O Be Be Be", "tags": "0100011001001011101011011001110111101000011011110111000011000001101010102222111211211221221221212221112212222111221111111222111212112121212222111111111111111111111", "positions_angstrom": [[2.609, 7.785, 8.189], [7.366, 4.951, 11.01], [5.663, 5.964, 8.406], [4.306, 8.141, 6.241], [8.296, 1.01, 6.077], [6.641, 7.439, 11.803], [9.451, 10.425, 12.318], [8.242, 5.737, 7.401], [5.286, 4.387, 8.34], [10.444, 6.198, 12.792], [10.488, 8.053, 6.355], [6.395, 3.799, 7.33], [1.392, 4.768, 9.836], [2.153, 3.563, 5.621], [5.285, 3.72, 9.78], [1.414, 10.0, 9.005], [2.085, 4.816, 11.282], [8.825, 5.439, 5.914], [1.307, 8.391, 8.899], [3.838, 4.085, 7.678], [5.05, 1.148, 10.17], [2.944, 6.21, 11.492], [0.274, 1.742, 5.91], [7.383, 2.398, 10.656], [5.701, 9.719, 12.566], [6.728, 1.001, 6.408], [0.624, 3.317, 6.155], [4.357, 9.278, 13.351], [7.9, 7.033, 9.591], [10.112, 0.173, 10.839], [6.477, 1.127, 8.035], [5.811, 0.158, 9.172], [0.836, 4.939, 12.375], [6.739, 9.697, 10.12], [2.938, 3.528, 11.488], [6.797, 8.0, 7.425], [0.462, 3.559, 9.295], [1.538, 8.068, 5.837], [9.853, 0.628, 8.105], [2.889, 5.972, 6.165], [6.051, 10.086, 5.984], [2.247, 7.652, 11.704], [0.965, 2.056, 9.654], [4.785, 4.361, 5.261], [5.342, 2.68, 12.267], [9.198, 6.574, 11.896], [5.755, 2.506, 10.743], [0.298, 0.601, 9.431], [9.567, 6.902, 5.617], [9.504, 3.757, 9.981], [6.848, 9.089, 11.615], [7.777, 6.481, 11.094], [9.976, 4.324, 5.585], [4.895, 9.647, 8.305], [7.15, 6.618, 8.218], [6.222, 2.207, 5.424], [1.09, 7.441, 12.874], [1.3, 7.926, 10.444], [7.487, 4.775, 5.152], [0.604, 3.731, 7.709], [3.409, 4.463, 6.144], [5.507, 8.925, 6.987], [6.265, 3.812, 5.71], [8.34, 3.63, 11.118], [3.242, 8.788, 12.25], [0.049, 7.833, 8.006], [10.534, 9.906, 13.446], [2.859, 7.511, 6.605], [8.802, 3.641, 12.654], [9.984, 9.557, 6.006], [8.361, 9.232, 12.115], [9.77, 0.587, 6.498], [9.027, 3.832, 20.723], [2.034, 9.083, 20.73], [7.278, 10.496, 21.208], [3.778, 1.437, 22.737], [7.066, 4.896, 19.196], [2.0, 0.947, 18.523], [2.175, 4.313, 18.21], [5.529, 2.584, 22.311], [0.3, 10.526, 19.093], [2.517, 6.257, 14.724], [3.783, 9.128, 22.688], [2.835, 1.861, 15.298], [7.322, 6.808, 14.654], [2.031, 6.361, 20.92], [7.28, 6.687, 22.732], [1.616, 8.424, 15.47], [7.279, 5.246, 21.207], [2.03, 3.833, 20.726], [8.666, 1.109, 12.978], [5.533, 3.83, 20.724], [3.779, 10.496, 21.211], [6.147, 1.369, 18.39], [9.029, 9.081, 20.726], [3.391, 7.673, 16.369], [0.281, 6.687, 22.734], [5.528, 1.109, 20.922], [7.28, 1.438, 22.733], [6.356, 10.433, 16.274], [9.903, 2.539, 16.291], [9.629, 4.792, 16.458], [9.029, 2.584, 22.308], [3.781, 3.878, 22.682], [0.841, 2.725, 17.858], [2.032, 7.832, 22.312], [2.03, 1.11, 20.922], [0.279, 1.438, 22.735], [3.782, 6.685, 22.733], [3.752, 10.5, 19.072], [4.598, 5.944, 16.281], [4.089, 4.982, 18.968], [0.28, 10.498, 21.211], [3.78, 5.246, 21.206], [8.89, 4.612, 18.373], [0.741, 1.724, 14.955], [5.173, 2.979, 18.916], [0.366, 10.072, 15.354], [3.27, 2.568, 18.682], [8.438, 2.797, 17.752], [5.826, 3.755, 17.197], [5.53, 7.833, 22.308], [2.03, 2.584, 22.31], [0.279, 9.129, 22.686], [5.484, 9.75, 18.183], [2.154, 6.443, 17.616], [4.122, 9.483, 16.616], [9.03, 1.108, 20.92], [9.315, 9.405, 18.27], [5.528, 9.081, 20.723], [6.713, 1.921, 16.492], [9.623, 0.457, 16.72], [5.53, 6.358, 20.918], [0.356, 5.223, 18.982], [7.277, 9.129, 22.683], [10.265, 7.73, 18.397], [7.28, 3.88, 22.684], [5.046, 7.712, 18.064], [0.277, 3.88, 22.681], [0.28, 5.248, 21.208], [9.03, 7.833, 22.311], [9.031, 6.36, 20.92], [1.999, 0.426, 16.632], [5.739, 5.887, 17.953], [3.774, 4.925, 14.834], [4.689, 1.68, 15.98], [7.426, 9.626, 18.819], [5.151, 5.471, 13.77], [3.4, 3.243, 13.931], [8.186, 2.5, 15.135], [8.765, 6.689, 15.742], [7.76, 6.26, 17.338], [9.32, 8.46, 16.08], [1.285, 7.235, 14.494], [3.851, 10.54, 14.266], [10.245, 6.364, 14.421], [2.779, 3.772, 16.29], [4.838, 10.554, 15.674], [0.811, 6.686, 18.366], [4.745, 8.019, 14.35], [8.487, 2.456, 13.547], [5.847, 6.855, 14.01], [3.951, 3.108, 12.469]]}, "run_times": ["melt and quench of 2 cells with the learned potential PET-MAD, 64 runs (163 atoms): 3,108 to 7,064 s each on 4 vCPUs (AMD EPYC).", "r²SCAN relaxation, 128 runs (163 atoms): 104 to 1,560 s each on 16 vCPUs (AMD EPYC, Intel Xeon).", "HSE06 single point, 4 runs (163 atoms): 369 to 661 s each on 16 vCPUs (AMD EPYC, Intel Xeon)."]}